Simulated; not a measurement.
{"series": "Ions by the loss of X from TeX4, in the gas", "what_changes": "the ligand X", "about": "These values are gathered from the members' own records, and the series may have further members that aren't given here. A pair of members is compared in the methods that have both. The methods disagree on it if two put it in opposite orders, each by more than any stated margin, and it's otherwise too close to tell if one is within that margin. Signs are counted likewise. A percentage is null where the mean size is within the margin. Agreement between methods doesn't show that they're right.", "quantities": [{"quantity": "the threshold at 0 K of dissociative attachment, with the electron on what is lost, in eV", "methods_and_checks": ["A threshold is the least energy that an electron has to bring for the parts at rest, with no barrier or resonance calculated, and a negative one means that the step gives out energy. Single points in PySCF, in a triple-zeta basis with diffuse functions (quadruple zeta for CCSD(T)), on ωB97X-D3(BJ) structures, with a shared spin–orbit shift and, unless the value is vertical, zero-point energy. A member may never have been made. Each ion has the lowest form that any start reached. Other isomers weren't searched for, and may lie lower. Thresholds of attachment aren't checked against measurements."], "members": [{"member": "e⁻ + TeF4 → TeF3 + F⁻ (X = F)", "ωB97M-V": 0.99, "PBE0-D3(BJ)": 1.0, "r²SCAN-D4": 1.09, "B2GP-PLYP-D3(BJ)": 0.95, "CCSD(T)": 1.18}, {"member": "e⁻ + TeCl4 → TeCl3 + Cl⁻ (X = Cl)", "ωB97M-V": -1.12, "PBE0-D3(BJ)": -1.05, "r²SCAN-D4": -1.09, "B2GP-PLYP-D3(BJ)": -1.08, "CCSD(T)": -1.01}, {"member": "e⁻ + TeBr4 → TeBr3 + Br⁻ (X = Br)", "ωB97M-V": -1.52, "PBE0-D3(BJ)": -1.42, "r²SCAN-D4": -1.48, "B2GP-PLYP-D3(BJ)": -1.41, "CCSD(T)": -1.46}, {"member": "e⁻ + TeI4 → TeI3 + I⁻ (X = I)", "ωB97M-V": -1.97, "PBE0-D3(BJ)": -1.82, "r²SCAN-D4": -1.96, "B2GP-PLYP-D3(BJ)": -1.77, "CCSD(T)": -1.93}], "agreement": {"margin": 0.05, "all methods": {"on_each_member's_sign": {"agree": 4, "disagree": 0}, "on_each_pair's_order": {"agree": 6, "disagree": 0}}, "PBE0-D3(BJ) against ωB97M-V": {"on_each_member's_sign": {"agree": 4, "disagree": 0}, "on_each_pair's_order": {"agree": 6, "disagree": 0}, "mean_difference": 0.0825, "mean_absolute_difference_as_percent_of_the_mean_size": 5.9, "mean_absolute_difference_in_changes_between_members_as_percent_of_their_mean_size": 4.8}, "r²SCAN-D4 against ωB97M-V": {"on_each_member's_sign": {"agree": 4, "disagree": 0}, "on_each_pair's_order": {"agree": 6, "disagree": 0}, "mean_difference": 0.045, "mean_absolute_difference_as_percent_of_the_mean_size": 3.2, "mean_absolute_difference_in_changes_between_members_as_percent_of_their_mean_size": 3.0}, "B2GP-PLYP-D3(BJ) against ωB97M-V": {"on_each_member's_sign": {"agree": 4, "disagree": 0}, "on_each_pair's_order": {"agree": 6, "disagree": 0}, "mean_difference": 0.0775, "mean_absolute_difference_as_percent_of_the_mean_size": 7.0, "mean_absolute_difference_in_changes_between_members_as_percent_of_their_mean_size": 8.5}, "CCSD(T) against ωB97M-V": {"on_each_member's_sign": {"agree": 4, "disagree": 0}, "on_each_pair's_order": {"agree": 6, "disagree": 0}, "mean_difference": 0.1, "mean_absolute_difference_as_percent_of_the_mean_size": 7.1, "mean_absolute_difference_in_changes_between_members_as_percent_of_their_mean_size": 5.4}}}, {"quantity": "the threshold at 0 K of dissociative ionisation, in eV", "methods_and_checks": ["A threshold is the least energy that an electron has to bring for the parts at rest, with no barrier or resonance calculated, and a negative one means that the step gives out energy. Single points in PySCF, in a triple-zeta basis with diffuse functions (quadruple zeta for CCSD(T)), on ωB97X-D3(BJ) structures, with a shared spin–orbit shift and, unless the value is vertical, zero-point energy. A member may never have been made. Each ion has the lowest form that any start reached. Other isomers weren't searched for, and may lie lower. The check that follows covers only the members that are marked as within it. On 16 measured thresholds of dissociative ionisation (of halomethanes, three hydrides and three carbonyls), ωB97M-V is off by a mean of 0.25 eV (2.1%), which passes the limit of 3% that was set beforehand, as do its trends."], "members": [{"member": "e⁻ + TeF4 → TeF3⁺ + F + 2 e⁻ (X = F)", "ωB97M-V": 12.82, "PBE0-D3(BJ)": 12.75, "r²SCAN-D4": 12.89, "B2GP-PLYP-D3(BJ)": 12.77, "CCSD(T)": 12.83}, {"member": "e⁻ + TeCl4 → TeCl3⁺ + Cl + 2 e⁻ (X = Cl)", "ωB97M-V": 10.24, "PBE0-D3(BJ)": 10.33, "r²SCAN-D4": 10.4, "B2GP-PLYP-D3(BJ)": 10.22, "CCSD(T)": 10.22}, {"member": "e⁻ + TeBr4 → TeBr3⁺ + Br + 2 e⁻ (X = Br)", "ωB97M-V": 9.27, "PBE0-D3(BJ)": 9.47, "r²SCAN-D4": 9.55, "B2GP-PLYP-D3(BJ)": 9.38, "CCSD(T)": 9.31}, {"member": "e⁻ + TeI4 → TeI3⁺ + I + 2 e⁻ (X = I)", "ωB97M-V": 8.22, "PBE0-D3(BJ)": 8.49, "r²SCAN-D4": 8.47, "B2GP-PLYP-D3(BJ)": 8.39, "CCSD(T)": 8.2}], "agreement": {"margin": 0.05, "all methods": {"on_each_member's_sign": {"agree": 4, "disagree": 0}, "on_each_pair's_order": {"agree": 6, "disagree": 0}}, "PBE0-D3(BJ) against ωB97M-V": {"on_each_member's_sign": {"agree": 4, "disagree": 0}, "on_each_pair's_order": {"agree": 6, "disagree": 0}, "mean_difference": 0.123, "mean_absolute_difference_as_percent_of_the_mean_size": 1.6, "mean_absolute_difference_in_changes_between_members_as_percent_of_their_mean_size": 7.7}, "r²SCAN-D4 against ωB97M-V": {"on_each_member's_sign": {"agree": 4, "disagree": 0}, "on_each_pair's_order": {"agree": 6, "disagree": 0}, "mean_difference": 0.19, "mean_absolute_difference_as_percent_of_the_mean_size": 1.9, "mean_absolute_difference_in_changes_between_members_as_percent_of_their_mean_size": 4.9}, "B2GP-PLYP-D3(BJ) against ωB97M-V": {"on_each_member's_sign": {"agree": 4, "disagree": 0}, "on_each_pair's_order": {"agree": 6, "disagree": 0}, "mean_difference": 0.0525, "mean_absolute_difference_as_percent_of_the_mean_size": 0.9, "mean_absolute_difference_in_changes_between_members_as_percent_of_their_mean_size": 5.3}, "CCSD(T) against ωB97M-V": {"on_each_member's_sign": {"agree": 4, "disagree": 0}, "on_each_pair's_order": {"agree": 6, "disagree": 0}, "mean_difference": 0.0025, "mean_absolute_difference_as_percent_of_the_mean_size": 0.2, "mean_absolute_difference_in_changes_between_members_as_percent_of_their_mean_size": 1.4}}}, {"quantity": "the threshold at 0 K of dissociative attachment, with the electron on what remains, in eV", "methods_and_checks": ["A threshold is the least energy that an electron has to bring for the parts at rest, with no barrier or resonance calculated, and a negative one means that the step gives out energy. Single points in PySCF, in a triple-zeta basis with diffuse functions (quadruple zeta for CCSD(T)), on ωB97X-D3(BJ) structures, with a shared spin–orbit shift and, unless the value is vertical, zero-point energy. A member may never have been made. Each ion has the lowest form that any start reached. Other isomers weren't searched for, and may lie lower. Thresholds of attachment aren't checked against measurements."], "members": [{"member": "e⁻ + TeF4 → TeF3⁻ + F (X = F)", "ωB97M-V": 1.3, "PBE0-D3(BJ)": 1.3, "r²SCAN-D4": 1.56, "B2GP-PLYP-D3(BJ)": 1.32, "CCSD(T)": 1.51}, {"member": "e⁻ + TeCl4 → TeCl3⁻ + Cl (X = Cl)", "ωB97M-V": -1.34, "PBE0-D3(BJ)": -1.16, "r²SCAN-D4": -1.08, "B2GP-PLYP-D3(BJ)": -1.32, "CCSD(T)": -1.28}, {"member": "e⁻ + TeBr4 → TeBr3⁻ + Br (X = Br)", "ωB97M-V": -2.13, "PBE0-D3(BJ)": -1.82, "r²SCAN-D4": -1.74, "B2GP-PLYP-D3(BJ)": -1.95, "CCSD(T)": -2.04}, {"member": "e⁻ + TeI4 → TeI3⁻ + I (X = I)", "ωB97M-V": -2.87, "PBE0-D3(BJ)": -2.5, "r²SCAN-D4": -2.55, "B2GP-PLYP-D3(BJ)": -2.57, "CCSD(T)": -2.77}], "agreement": {"margin": 0.05, "all methods": {"on_each_member's_sign": {"agree": 4, "disagree": 0}, "on_each_pair's_order": {"agree": 6, "disagree": 0}}, "PBE0-D3(BJ) against ωB97M-V": {"on_each_member's_sign": {"agree": 4, "disagree": 0}, "on_each_pair's_order": {"agree": 6, "disagree": 0}, "mean_difference": 0.215, "mean_absolute_difference_as_percent_of_the_mean_size": 11.3, "mean_absolute_difference_in_changes_between_members_as_percent_of_their_mean_size": 9.3}, "r²SCAN-D4 against ωB97M-V": {"on_each_member's_sign": {"agree": 4, "disagree": 0}, "on_each_pair's_order": {"agree": 6, "disagree": 0}, "mean_difference": 0.308, "mean_absolute_difference_as_percent_of_the_mean_size": 16.1, "mean_absolute_difference_in_changes_between_members_as_percent_of_their_mean_size": 3.4}, "B2GP-PLYP-D3(BJ) against ωB97M-V": {"on_each_member's_sign": {"agree": 4, "disagree": 0}, "on_each_pair's_order": {"agree": 6, "disagree": 0}, "mean_difference": 0.13, "mean_absolute_difference_as_percent_of_the_mean_size": 6.8, "mean_absolute_difference_in_changes_between_members_as_percent_of_their_mean_size": 7.5}, "CCSD(T) against ωB97M-V": {"on_each_member's_sign": {"agree": 4, "disagree": 0}, "on_each_pair's_order": {"agree": 6, "disagree": 0}, "mean_difference": 0.115, "mean_absolute_difference_as_percent_of_the_mean_size": 6.0, "mean_absolute_difference_in_changes_between_members_as_percent_of_their_mean_size": 3.5}}}]}